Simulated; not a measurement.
{"formula": "NiGa2CrO6", "space_group": "C2/c", "property": "relaxed structure and formation energy", "method": {"name": "r²SCAN+U (U = 2.4 eV on Ni and 1 eV on Cr)", "program": "dft", "known_error": "On oxides and halides with a U in our tests, it missed measured formation enthalpies by 0.03 eV per atom and volumes by 1% on average. Its competing phases and elements may have used any of our builds. Put on one zero, their energies agreed within 0.13 meV per atom in nine of ten, but about one magnetic run in fifty ended in another state."}, "notes": ["A learned potential took the relaxation's first steps, and DFT finished it. No distortion of lower symmetry was looked for, except any that an order of spins or orbitals brings, so the crystal may be unstable against one.", "The hull is built from a list of measured and predicted phases of these elements, in the same method. Most of those were relaxed by a learned potential and then loosely by DFT, which in a few left the potential's cell as it was.", "The energies of the metals with a U, and of O₂, F₂ and Cl₂, each have a shift that is fitted to measured formation enthalpies.", "A label such as O1 counts that element's sites, in the structure's order.", "The formation energy is relative to Ni's fitted energy, α-Ga, Cr's fitted energy and O₂'s fitted energy.", "Our list of phases has no other structure of this formula, so none was compared.", "r²SCAN+U can choose the wrong magnetic order, or give one to a crystal that really has none."], "caution": "Some of these results are doubtful; see the notes after them.", "structure": {"cell": {"a": 9.421, "b": 8.807, "c": 5.117, "beta": 98.77}, "sites": [["Ni", "4e", 0, 0.0847, 0.25], ["Ga", "8f", 0.1889, 0.4047, 0.301], ["Cr", "4e", 0, 0.7371, 0.25], ["O", "8f", 0.1058, 0.2519, 0.088], ["O", "8f", 0.1135, 0.0968, 0.6286], ["O", "8f", 0.1306, 0.4139, 0.6313]], "relaxed_in": "r²SCAN+U (U = 2.4 eV on Ni and 1 eV on Cr)", "before_relaxation": {"source": "a calculated one from the Alexandria database", "space_group": "C2/c", "cell": {"a": 9.539, "b": 8.946, "c": 5.181, "beta": 99}, "sites": [["Ni", "4e", 0, 0.084, 0.25], ["Ga", "8f", 0.1894, 0.4046, 0.3016], ["Cr", "4e", 0, 0.7358, 0.25], ["O", "8f", 0.1055, 0.2526, 0.0895], ["O", "8f", 0.1131, 0.0973, 0.6284], ["O", "8f", 0.1316, 0.4142, 0.6319]]}}, "values": {"formation_energy_eV_per_atom": -1.919, "energy_above_hull_meV_per_atom": 70, "band_gap_eV": 0.0, "states_at_fermi_level_per_eV_per_atom": 0.03, "unenhanced_sommerfeld_coefficient_mJ_per_K2_per_mol_of_atoms": 0.08, "density_g_per_cm3": 5.48, "volume_Å3_per_atom": 10.49, "magnetic_order": "ferromagnetic", "kind_of_order_is_decided_in_this_method": false, "net_moment_μB_per_formula_unit": 4.0, "dimensions_of_bonding": 3, "is_polar": false, "nearest_neighbours_Å": {"Ga–O": 1.83, "Cr–O": 1.86, "Ni–O": 2.02}, "neighbours": {"Ni": "6 O (2 at 2.02 and 4 at 2.07 Å) [NiO₆ octahedron, angles 78 to 97°]", "Ga": "4 O (1 at 1.83, 1 at 1.84 and 2 at 1.86 Å) [GaO₄ tetrahedron, angles 105 to 116°]", "Cr": "6 O (2 at 1.86 and 4 at 1.97 Å) [CrO₆ octahedron, angles 84 to 95°]", "O1": "1 Ga at 1.83 Å, 1 Cr at 1.86 Å and 1 Ni at 2.02 Å", "O2": "1 Ga at 1.84 Å, 1 Cr at 1.97 Å and 2 Ni at 2.07 Å", "O3": "2 Ga at 1.86 Å and 1 Cr at 1.97 Å"}, "shortest_distances_of_other_pairs_Å": {"Ni–Ni": 2.96, "Ni–Cr": 3.0, "Ga–Ga": 3.06, "Ni–Ga": 3.32, "Ga–Cr": 3.33}, "lowest_mixture_of_other_formulas": [{"formula": "NiGa2O4", "space_group": "P4_122", "share_of_atoms": 0.7, "formation_energy_eV_per_atom": -1.951, "structure_is_from": "OQMD"}, {"formula": "CrO2", "space_group": "P4_2/mnm", "share_of_atoms": 0.3, "formation_energy_eV_per_atom": -2.077, "structure_is_from": "the Materials Project"}], "energy_above_that_mixture_meV_per_atom": 70}, "notes_on_the_results": {"notes": ["The states at the Fermi level are averaged over about 0.1 eV. Its bands overlap so little that this average may be what gives it most of them, so they and the Sommerfeld coefficient are only rough.", "Through its 6 O, Ni shares edges with 2 Ni and 3 Cr, and corners with 6 Ga. Through its 4 O, Ga shares corners with 3 Ni, 2 Ga (Ga–O–Ga 111°) and 4 Cr. Through its 6 O, Cr shares edges with 3 Ni, and corners with 8 Ga.", "The magnetic order is undecided, since the lowest states are too close to rank with confidence.", "The gap depends on the order: in r²SCAN+U and on the same k-points, another state, with opposed spins and no net moment, has a gap of 0.20 eV.", "Occupations of the d shells' natural orbitals, out of 1 for each spin, with U = 1 eV on Cr and 2.4 eV on Ni: Ni, majority 1.00 × 2, 0.99 × 2, 0.97 and minority 1.00 × 2, 0.99, 0.15 × 2; Cr, majority 0.98 × 2, 0.48, 0.39, 0.35 and minority 0.31, 0.29, 0.16, 0.12, 0.10.", "The electrons with a U may settle in several states, and this is the lowest that a search found in this cell.", "Any gap is under 0.05 eV, as the valence and conduction bands touch or nearly do. They are at most 0.02 eV apart.", "The crystal comes out as a metal with its U, which suits insulators: a U favours moments, and an order of charges or orbitals that would open a gap can be missed."]}, "run_times": {"relaxation_and_ground_state": ["The learned potential PET-OMat, first guess at the structure, which DFT may not use (20 atoms): 11 s on 4 vCPUs (AMD EPYC).", "r²SCAN+U single point, 10 runs (20 atoms, spin-polarised): from 12 s (30 k-points, light settings) to 49 s (48 k-points) on 4 vCPUs (AMD EPYC), summing to 4.2 min.", "r²SCAN+U single point, 38 runs: from 9 s (20 atoms, 147 k-points, light settings) to 2.3 min (40 atoms, 256 k-points, spin-polarised) on 16 vCPUs (AMD EPYC), summing to 21 min.", "r²SCAN+U search for the lowest filling of the orbitals, 2 runs (20 atoms, 12 k-points, spin-polarised, light settings): 16 s to 3.0 min each on 4 vCPUs (AMD EPYC).", "r²SCAN+U relaxation, 4 runs (spin-polarised): from 24 s (20 atoms, 90 k-points, 6 steps) to 60 s (40 atoms, 48 k-points, 5 steps) on 16 vCPUs (AMD EPYC), summing to 2.9 min.", "r²SCAN+U single point with band energies, 2 runs (20 atoms, 512 k-points, spin-polarised): 39 s (bands at 10 k-points) and 60 s (bands at 297 k-points) on 16 vCPUs (AMD EPYC).", "Together these used 7.3 vCPU-hours."]}}